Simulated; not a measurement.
{"formula": "MnAu6Al", "space_group": "I4/mmm", "property": "Mössbauer parameters", "of": {"nucleus": "197Au"}, "method": {"name": "r²SCAN", "program": "dft", "known_error": "Those of linear gold(I) were 11 to 38% too small, and those of square-planar gold(III) up to 1.9 mm/s off, most of all where the measured one is near zero. These runs use the DFT code's usual PAW data, as the ground state did."}, "notes": ["The hyperfine field rests on the calculated magnetic order, leaves out its orbital and dipolar parts, which can be as large, and isn't given as a value. It has hardly been tested at this nucleus, and may be several times off.", "Spin–orbit coupling is left out, which can move the gradients at and beside Au. In our tests it moved some heavy elements' by next to nothing, and Bi's in Bi₂Se₃ by over half.", "The gradients are those of the magnetic state, whose order, uneven filling of the orbitals or slight distortion can give a site a gradient or an asymmetry that the structure's symmetry forbids.", "Where the asymmetry is near 1, the signs and Vzz's axis say little.", "The remaining notes are on the crystal's structure and ground state.", "r²SCAN can give a metal moments that are too large, or that the real one lacks, and can choose the wrong order."], "caution": "Some of these results are doubtful; see the notes after them.", "structure": {"cell": {"a": 4.577, "c": 12.843}, "sites": [["Mn", "2a", 0, 0, 0], ["Au", "4e", 0, 0, 0.2495], ["Au", "8g", 0, 0.5, 0.1146], ["Al", "2b", 0, 0, 0.5]], "relaxed_in": "r²SCAN", "starting_structure": "a calculated one from the Alexandria database"}, "values": {"sites": {"Au1": {"isomer_shift_mm_per_s": null, "quadrupole_splitting_mm_per_s": -0.09, "Vzz_1e21_V_per_m2": -0.81, "asymmetry": 0, "Vzz_axis": "along c (towards a neighbouring Mn)", "contact_hyperfine_field_T": null}, "Au2": {"isomer_shift_mm_per_s": null, "quadrupole_splitting_mm_per_s": -0.58, "Vzz_1e21_V_per_m2": -4.89, "asymmetry": 0.84, "Vzz_axis": "along c (towards a neighbouring Au)", "contact_hyperfine_field_T": null}}}, "ground_state": {"method": "r²SCAN", "program": "dft", "energy_above_hull_meV_per_atom": 28, "magnetic_order": "ferromagnetic"}, "notes_on_the_results": {"notes": ["The parameters are for atoms at rest. Velocities are for the γ ray of 77.3 keV. The splitting has the sign of eQVzz, for the ground level's tabulated quadrupole moment Q of +547 mb (Stone, IAEA, INDC(NDS)-0833, 2021). A site's number counts its element's sites in the structure's order.", "At Au1 the isomer shift comes out as −0.20 mm/s.", "At Au1, a coarser mesh of k-points changes the quadrupole splitting by 0.01 mm/s.", "At Au1 the calculation gives a contact hyperfine field of −40.1 T, counted as positive along the crystal's net spin moment.", "At Au2 the isomer shift comes out as +1.72 mm/s.", "At Au2 the calculation gives a contact hyperfine field of −117.2 T, counted as positive along the crystal's net spin moment.", "By Löwdin's projections in the DFT code, Au1's d orbitals hold 9.77 electrons, and dxy + dx²−y² − (dxz + dyz)/2 − dz² is +0.03, with z along the axis of Vzz; Au2's d orbitals hold 9.70 electrons, and dxy + dx²−y² − (dxz + dyz)/2 − dz² is 0.00, with z along the axis of Vzz. These counts move charge from anions to cations, so they compare only between sites with like neighbours, and to about 0.03 electron. A positive imbalance makes Vzz more positive, but uneven p orbitals, which aren't counted, often outweigh it.", "The isomer shift is against a source in Pt, from the density at the nucleus by a straight line that is fitted to the measured shifts of 12 sites. It misses those by nearly a fifth of their range, so the shift isn't given as a value.", "The remaining notes are on the crystal's structure and ground state.", "The crystal's relaxation began in space group Fmmm with 8 atoms in the primitive cell, and ended within 0.03 Å of the higher symmetry of space group I4/mmm."]}, "run_times": {"this_property": ["r²SCAN single point with electric field gradients (8 atoms, 3,087 k-points, spin-polarised): 39 s on 16 vCPUs (Intel Xeon).", "r²SCAN single point with electric field gradients on a coarser k-mesh as a check (8 atoms, 1,600 k-points, spin-polarised): 4.1 min on 4 vCPUs (Intel Xeon).", "r²SCAN single point (8 atoms, 784 k-points, spin-polarised): 70 s on 4 vCPUs (AMD EPYC).", "Together these used 32 vCPU-minutes."]}}